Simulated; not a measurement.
{"formula": "Er2Ni3Si5", "space_group": "Ibam", "property": "Bader charges", "method": {"name": "r²SCAN, with Bader's analysis of the density", "program": "our DFT code", "known_error": "In our tests on ten compounds of lanthanides with 4f in the core, our DFT code's charge on the lanthanide was 0.03 to 0.08 e higher than VASP's, and no other element's differed by more."}, "notes": ["Sites are numbered by element in the order of the structure's list, and are given only where an element's atoms differ by 0.05 e or more.", "A Bader charge is not an oxidation state: in a salt it's usually smaller, and in an alloy it also counts how the atoms share the space.", "Our own script averages the atoms' charges, and gives any maximum of the density on a bond between two like atoms of a non-metal or metalloid to those atoms.", "Electrons between the atoms, as in an electride, count as an atom's unless the density has a maximum there.", "The remaining notes are on the crystal's structure and ground state.", "Er is calculated as trivalent, with its 4f electrons held in the core, so their moment and levels are left out. Its PAW file is pslibrary's, regenerated with an added f projector that was set by agreement with VASP."], "structure": {"cell": {"a": 9.515, "b": 10.967, "c": 5.595}, "sites": [["Er", "8j", 0.2363, 0.3687, 0], ["Ni", "4a", 0, 0, 0.25], ["Ni", "8j", 0.114, 0.6339, 0], ["Si", "4b", 0.5, 0, 0.25], ["Si", "8g", 0, 0.2349, 0.25], ["Si", "8j", 0.1518, 0.1075, 0]], "relaxed_in": "r²SCAN", "starting_structure": "a calculated one from the Materials Project"}, "values": {"mean_charges_e": {"Er": 1.61, "Ni": -0.86, "Si": -0.13}, "charges_of_unlike_sites_e": {"Ni1": -0.5, "Ni2": -1.04, "Si1": 0.1, "Si2": -0.07, "Si3": -0.3}, "mean_basin_volumes_Å3": {"Er": 14.5, "Ni": 14.2, "Si": 14.9}}, "ground_state": {"method": "r²SCAN", "program": "our DFT code", "energy_above_hull_meV_per_atom": 0, "magnetic_order_without_4f_moments": "none"}, "run_times": {"this_property": ["Our DFT code, r²SCAN single point with Bader charges (20 atoms, 360 k-points): 35 s on 16 vCPUs (AMD EPYC)."]}}